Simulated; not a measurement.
{"material": "amorphous Si₃N₄", "defect": "interstitial Pt", "method": "These results are calculated by density functional theory, in the hybrid HSE06 unless a key names another functional. The film is modelled by 6 periodic cells, with no surface, which were chosen from 32 for a low energy, a wide gap and few dangling bonds. First learned NEP potentials quenched them from the melt at about 20 K/ps and a chosen density, with springs against gas molecules, and the learned PET-MAD-S 1.6 annealed those. r²SCAN then aged each by keeping whichever of over 100 local disturbances lowered it, and r²SCAN+rVV10 relaxed it to zero stress. Plain r²SCAN then relaxed its atoms once more. Each site is a random hollow of a cell. The film only relaxes about the defect, and isn't melted or annealed with it, so an impurity that was there during growth may be bonded otherwise. The search can move the defect by a bond or more, and to another place at each charge. Our plane-wave PAW DFT code relaxed each charge at fixed volume and spin, first in r²SCAN (500 eV) from distorted starts and from the neighbouring charges' structures, and then in HSE06 (450 eV) from the best of those, and at some sites also from the bond that two holes make in the cell with nothing added, at Γ. Spin–orbit coupling and zero-point motion are left out. Charged cells have Kumagai and Oba's correction, and vertical levels that of Gake et al., both in our own code, with the film's dielectric constants from perturbation theory in r²SCAN, at Γ in one to three of its cells. A carrier that is trapped away from the defect gets a point charge of its own, even in a neutral cell. Where such a neutral has one pair and no spin, the defect's point charge is shifted by the dipole of the ions' moves. With a distant carrier the correction is rough, and can be off by more than the error stated below.", "known_error": "In our tests, mostly on vacancies, H and main-group guests in oxides and nitrides, a site's thermodynamic level in HSE06 moved by 0.05 eV in VASP at the same structures (root mean square), by 0.2 in a cell four times as large, and by 0.2 with 60% more starts, which moved a mean of six sites by 0.1. Most hardly moved, and a few by 1 eV or more. Those starts moved HSE06's vertical levels by 0.4 eV, and formation energies in both HSE06 and r²SCAN by 0.2, apart from two sites in Si₃N₄. Where we compared them, HSE06's gaps of such cells lay from about 1.5 eV under measured ones (SiO₂ and AlN) to about 1 over (Nb₂O₅), so whether a level near an edge is in a real film's gap isn't settled.", "check_against_measurements": "We found no measured level of an identified defect in an amorphous nitride. In HSE06, eleven vertical levels in amorphous oxides were 0.9 eV from measured absorption, photoemission and detrapping energies (root mean square), which misses our bar of 0.6, though an absorption also has the attraction that these leave out. The error in a change was 1.2 eV, against 2.1 for predicting none. HSE06's thermodynamic levels in two silicate glasses failed against redox potentials in melts: under 80% of pairs were in order, and changes were worse than predicting none. A melt compensates each charge and these cells don't, and the errors follow the defect's charge, by about 1 eV for each unit.", "definitions": "A level is the Fermi level at which two relaxed charges are equal in energy, whatever barrier lies between them. A vertical level keeps the atoms of its first charge, and has no attraction between electron and hole. Each method's edges are its own highest filled and lowest empty levels of the same cell with nothing added. They can be tail states, and they and the film's own traps can lie on the miscoordinated atoms that a fast quench leaves. U is the level at which a charge gains an electron less that at which it loses one. It is given only at sites where every carrier is on or beside the defect, and the spin on the Pt changes in both steps with no bond between anions made or broken, so its mean needn't be the difference of the mean levels. A carrier counts as spread if under about half of it lies in a sphere of 15 atoms' volume. So small a cell can't hold a shallow, hydrogen-like state. A state with no unpaired electron is spin-restricted. Some vertical levels' final states were also tried with two unpaired electrons, of parallel or opposed spins, and the lowest that is on or beside the defect counts. Each method has its own state of each charge, which is the lowest that it found before any correction, except that one with a spread carrier has to be 0.7 eV lower to count, and one with a carrier trapped elsewhere 0.5 eV. Charges that weren't tried can be lower, as the film itself can trap further carriers. A bond is any contact within 0.45 Å of the covalent radii's sum that no third atom bridges at over 80°. But two cations, or two anions, that have two N or O neighbours in common count as bonded only if they share a filled orbital near the gap. Formation energies have the Fermi level at the method's own valence edge, and exchange atoms with fcc Pt. They leave out what the glass itself gained, where undoing the defect shows a gain. If the Pt held all the change, its formal valence would be the charge.", "charges_tried": ["+3", "+2", "+1", "0", "−1"], "charges_left_out_as_too_large_for_the_cell": ["+4"], "sites": 6, "levels": [{"charges": "+3/+2", "above_valence_edge_in_hse06_ev": null, "below_conduction_edge_in_hse06_ev": null, "above_valence_edge_by_site_in_hse06_ev": [null, -0.24, 0.17, -0.22, -0.15, -0.57], "above_valence_edge_where_all_carriers_are_on_or_beside_the_defect_in_hse06_ev": {"mean": 0.01, "standard_deviation": 0.22, "sites": 2}, "above_valence_edge_in_r2scan_ev": null, "notes_on_hse06": ["At 4 of the 6 sites it lies below the valence edge, so charge +3 is at best metastable.", "At 3 of the 6 sites a carrier lies mainly on the film's atoms beyond the defect's first neighbours at charge +3, in a trap that the film has anyway or that the defect made.", "At 1 of the 6 sites there is no value, as our model of point charges can't reliably place the carriers of charge +3."]}, {"charges": "+2/+1", "above_valence_edge_in_hse06_ev": {"mean": 0.89, "standard_deviation": 0.42, "sites": 6}, "below_conduction_edge_in_hse06_ev": {"mean": 3.32, "standard_deviation": 0.35, "sites": 6}, "above_valence_edge_by_site_in_hse06_ev": [0.64, 1.62, 0.57, 1.11, 0.84, 0.53], "above_valence_edge_in_r2scan_ev": {"mean": 0.16, "standard_deviation": 0.34, "sites": 6}}, {"charges": "+1/0", "above_valence_edge_in_hse06_ev": {"mean": 0.88, "standard_deviation": 0.35, "sites": 6}, "below_conduction_edge_in_hse06_ev": {"mean": 3.33, "standard_deviation": 0.46, "sites": 6}, "above_valence_edge_by_site_in_hse06_ev": [1.02, 0.6, 1.09, 0.3, 1.07, 1.19], "above_valence_edge_in_r2scan_ev": {"mean": 0.28, "standard_deviation": 0.31, "sites": 6}}, {"charges": "0/−1", "above_valence_edge_in_hse06_ev": {"mean": 3.3, "standard_deviation": 0.35, "sites": 6}, "below_conduction_edge_in_hse06_ev": {"mean": 0.91, "standard_deviation": 0.28, "sites": 6}, "above_valence_edge_by_site_in_hse06_ev": [3.82, 3.51, 3.03, 3.31, 2.81, 3.33], "above_valence_edge_where_all_carriers_are_on_or_beside_the_defect_in_hse06_ev": {"mean": 3.49, "standard_deviation": 0.23, "sites": 4}, "above_valence_edge_in_r2scan_ev": {"mean": 2.72, "standard_deviation": 0.19, "sites": 6}, "notes_on_hse06": ["At 2 of the 6 sites a carrier lies mainly on the film's atoms beyond the defect's first neighbours at charge −1, in a trap that the film has anyway or that the defect made."]}, {"charges": "+2/0", "above_valence_edge_in_hse06_ev": {"mean": 0.88, "standard_deviation": 0.14, "sites": 6}, "below_conduction_edge_in_hse06_ev": {"mean": 3.33, "standard_deviation": 0.2, "sites": 6}, "above_valence_edge_by_site_in_hse06_ev": [0.83, 1.11, 0.83, 0.7, 0.95, 0.86], "above_valence_edge_in_r2scan_ev": {"mean": 0.22, "standard_deviation": 0.09, "sites": 6}}], "vertical_levels": [{"from_charge": "+3", "to_charge": "+2", "above_valence_edge_in_hse06_ev": {"mean": 0.87, "standard_deviation": 0.19, "sites": 2}, "below_conduction_edge_in_hse06_ev": {"mean": 3.28, "standard_deviation": 0.13, "sites": 2}, "above_valence_edge_by_site_in_hse06_ev": [null, null, 1.0, null, 0.73, null], "notes_on_hse06": ["At 4 of the 6 sites there is no value, as a carrier lay away from the defect, the orbital nearest the gap wasn't the defect's, the changed state wasn't found on it, a calculation failed, or a relaxed state is in doubt. Any mean leaves such sites out."]}, {"from_charge": "+2", "to_charge": "+3", "above_valence_edge_in_hse06_ev": {"mean": -0.93, "sites": 1}, "below_conduction_edge_in_hse06_ev": {"mean": 5.03, "sites": 1}, "above_valence_edge_by_site_in_hse06_ev": [null, null, null, null, -0.93, null], "notes_on_hse06": ["At 5 of the 6 sites there is no value, as a carrier lay away from the defect, the orbital nearest the gap wasn't the defect's, the changed state wasn't found on it, a calculation failed, or a relaxed state is in doubt. Any mean leaves such sites out.", "At 1 of the 6 sites it lies within the valence band."]}, {"from_charge": "+2", "to_charge": "+1", "above_valence_edge_in_hse06_ev": {"mean": 2.29, "standard_deviation": 0.55, "sites": 5}, "below_conduction_edge_in_hse06_ev": {"mean": 1.94, "standard_deviation": 0.54, "sites": 5}, "above_valence_edge_by_site_in_hse06_ev": [1.69, 3.19, 2.23, 2.08, null, 2.27], "notes_on_hse06": ["At 1 of the 6 sites there is no value, as a carrier lay away from the defect, the orbital nearest the gap wasn't the defect's, the changed state wasn't found on it, or a calculation failed. Any mean leaves such sites out."]}, {"from_charge": "+1", "to_charge": "+2", "above_valence_edge_in_hse06_ev": {"mean": -0.35, "standard_deviation": 0.15, "sites": 5}, "below_conduction_edge_in_hse06_ev": {"mean": 4.58, "standard_deviation": 0.17, "sites": 5}, "above_valence_edge_by_site_in_hse06_ev": [-0.22, -0.23, -0.54, null, -0.28, -0.49], "notes_on_hse06": ["At 5 of the 6 sites it lies within the valence band.", "At 1 of the 6 sites there is no value, as a carrier lay away from the defect, the orbital nearest the gap wasn't the defect's, the changed state wasn't found on it, or a calculation failed. Any mean leaves such sites out."]}, {"from_charge": "+1", "to_charge": "0", "above_valence_edge_in_hse06_ev": {"mean": 2.05, "standard_deviation": 0.44, "sites": 6}, "below_conduction_edge_in_hse06_ev": {"mean": 2.16, "standard_deviation": 0.49, "sites": 6}, "above_valence_edge_by_site_in_hse06_ev": [2.31, 2.16, 2.04, 1.24, 2.03, 2.54]}, {"from_charge": "0", "to_charge": "+1", "above_valence_edge_in_hse06_ev": {"mean": 0.09, "standard_deviation": 0.18, "sites": 5}, "below_conduction_edge_in_hse06_ev": {"mean": 4.13, "standard_deviation": 0.35, "sites": 5}, "above_valence_edge_by_site_in_hse06_ev": [0.11, -0.18, 0.23, null, 0.27, 0.05], "notes_on_hse06": ["At 1 of the 6 sites it lies within the valence band.", "At 1 of the 6 sites there is no value, as a carrier lay away from the defect, the orbital nearest the gap wasn't the defect's, the changed state wasn't found on it, or a calculation failed. Any mean leaves such sites out."]}, {"from_charge": "0", "to_charge": "−1", "above_valence_edge_in_hse06_ev": {"mean": 4.24, "sites": 1}, "below_conduction_edge_in_hse06_ev": {"mean": 0.24, "sites": 1}, "above_valence_edge_by_site_in_hse06_ev": [null, 4.24, null, null, null, null], "notes_on_hse06": ["At 5 of the 6 sites there is no value, as a carrier lay away from the defect, the orbital nearest the gap wasn't the defect's, the changed state wasn't found on it, or a calculation failed. Any mean leaves such sites out."]}, {"from_charge": "−1", "to_charge": "0", "above_valence_edge_in_hse06_ev": {"mean": 2.28, "standard_deviation": 0.43, "sites": 4}, "below_conduction_edge_in_hse06_ev": {"mean": 1.96, "standard_deviation": 0.35, "sites": 4}, "above_valence_edge_by_site_in_hse06_ev": [2.39, 2.75, null, 1.72, null, 2.25], "notes_on_hse06": ["At 2 of the 6 sites there is no value, as a carrier lay away from the defect, the orbital nearest the gap wasn't the defect's, the changed state wasn't found on it, or a calculation failed. Any mean leaves such sites out."]}], "u_by_charge_in_hse06_ev": {"+2": {"mean": 0.69, "standard_deviation": 0.42, "sites": 2}, "+1": {"mean": -0.01, "standard_deviation": 0.72, "sites": 6}, "0": {"mean": 2.72, "standard_deviation": 0.39, "sites": 4}}, "states_in_hse06": [{"charge": "+3", "sites_by_where_its_carriers_lie": {"some trapped elsewhere in the film": 4, "on or beside the defect": 2}, "sites_where_it_is_the_lowest_of_the_charges_tried_somewhere_in_the_gap": 1, "sites_where_the_lowest_charge_is_unknown_as_one_has_no_energy": 1, "sites_by_unpaired_electrons": {"1": 6}, "sites_by_element_with_most_spin": {"Pt": 3, "N": 3}, "sites_with_a_new_bond_between_anions": {"N–N": 1}, "the_guests_spin_and_bonds_are_of": "the 2 of these sites with no carrier elsewhere", "spin_on_the_added_Pt_where_the_state_has_unpaired_electrons": {"mean": 0.46, "standard_deviation": 0.04, "sites": 2}, "bonds_of_the_added_Pt": {"N": {"mean_number": 5.0, "mean_length_angstrom": 2.14}}, "formation_energy_in_r2scan_ev": null}, {"charge": "+2", "sites_by_where_its_carriers_lie": {"on or beside the defect": 6}, "sites_where_it_is_the_lowest_of_the_charges_tried_somewhere_in_the_gap": 5, "sites_where_the_lowest_charge_is_unknown_as_one_has_no_energy": 1, "sites_by_unpaired_electrons": {"0": 6}, "bonds_of_the_added_Pt": {"N": {"mean_number": 3.5, "mean_length_angstrom": 2.1}}, "formation_energy_in_r2scan_ev": {"mean": 1.84, "standard_deviation": 0.59, "sites": 6}}, {"charge": "+1", "sites_by_where_its_carriers_lie": {"on or beside the defect": 6}, "sites_where_it_is_the_lowest_of_the_charges_tried_somewhere_in_the_gap": 3, "sites_where_the_lowest_charge_is_unknown_as_one_has_no_energy": 1, "sites_by_unpaired_electrons": {"1": 6}, "sites_by_element_with_most_spin": {"Pt": 6}, "spin_on_the_added_Pt_where_the_state_has_unpaired_electrons": {"mean": 0.54, "standard_deviation": 0.15, "sites": 6}, "bonds_of_the_added_Pt": {"N": {"mean_number": 3.2, "mean_length_angstrom": 2.19}, "Si": {"mean_number": 0.7, "mean_length_angstrom": 2.29}}, "formation_energy_in_r2scan_ev": {"mean": 2.0, "standard_deviation": 0.29, "sites": 6}}, {"charge": "0", "sites_by_where_its_carriers_lie": {"on or beside the defect": 6}, "sites_where_it_is_the_lowest_of_the_charges_tried_somewhere_in_the_gap": 5, "sites_where_the_lowest_charge_is_unknown_as_one_has_no_energy": 1, "sites_by_unpaired_electrons": {"0": 6}, "bonds_of_the_added_Pt": {"N": {"mean_number": 3.0, "mean_length_angstrom": 2.19}, "Si": {"mean_number": 1.2, "mean_length_angstrom": 2.25}}, "formation_energy_in_r2scan_ev": {"mean": 2.28, "standard_deviation": 0.59, "sites": 6}}, {"charge": "−1", "sites_by_where_its_carriers_lie": {"on or beside the defect": 4, "some trapped elsewhere in the film": 2}, "sites_where_it_is_the_lowest_of_the_charges_tried_somewhere_in_the_gap": 5, "sites_where_the_lowest_charge_is_unknown_as_one_has_no_energy": 1, "sites_by_unpaired_electrons": {"1": 6}, "sites_by_element_with_most_spin": {"Pt": 3, "Si": 3}, "the_guests_spin_and_bonds_are_of": "the 4 of these sites with no carrier elsewhere", "spin_on_the_added_Pt_where_the_state_has_unpaired_electrons": {"mean": 0.45, "standard_deviation": 0.13, "sites": 4}, "bonds_of_the_added_Pt": {"N": {"mean_number": 2.5, "mean_length_angstrom": 2.24}, "Si": {"mean_number": 2.0, "mean_length_angstrom": 2.39}}, "formation_energy_in_r2scan_ev": {"mean": 5.0, "standard_deviation": 0.6, "sites": 6}}], "film": {"cells": 6, "atoms_in_a_cell": {"N": 64, "Si": 48}, "atoms_of_all_its_cells_by_number_of_bonds_in_r2scan": {"N": {"2": 9, "3": 355, "4": 20}, "Si": {"4": 277, "5": 11}}, "density_in_r2scan_rvv10_g_per_cm3": 3.07, "static_dielectric_constant_in_r2scan": 8.51, "electronic_dielectric_constant_in_r2scan": 4.21, "gap_in_hse06_ev": 4.21, "gap_in_r2scan_ev": 3.29, "cells_found_to_trap_one_hole_stably_with_nothing_added_in_hse06": "6 of 6", "level_of_that_hole_above_valence_edge_in_hse06_ev": {"mean": 0.37, "standard_deviation": 0.08, "sites": 6}, "cells_found_to_trap_one_electron_stably_with_nothing_added_in_hse06": "6 of 6", "level_of_that_electron_above_valence_edge_in_hse06_ev": {"mean": 3.05, "standard_deviation": 0.23, "sites": 6}}, "run_times": ["a batch of r²SCAN relaxations in our DFT code, 187 runs (112 to 113 atoms): 10 to 529 s each on 16 vCPUs (AMD EPYC).", "a batch of HSE06 relaxations in our DFT code, 49 runs (112 to 113 atoms): 22 to 556 s each on 16 vCPUs (AMD EPYC).", "a batch of HSE06 single points in our DFT code, 6 runs (113 atoms): 104 to 225 s each on 16 vCPUs (AMD EPYC).", "a further HSE06 relaxation in our DFT code, 2 runs (113 atoms): 79 to 204 s each on 16 vCPUs (Intel Xeon).", "a further r²SCAN relaxation in our DFT code, 2 runs (113 atoms): 12 to 21 s each on 16 vCPUs (Intel Xeon).", "a further HSE06 single point in our DFT code (113 atoms): 92 s on 8 vCPUs (Intel Xeon).", "a further HSE06 single point in our DFT code, with no result (113 atoms): 2 s on 8 vCPUs (Intel Xeon).", "a further HSE06 single point in our DFT code (113 atoms): 63 s on 16 vCPUs (Intel Xeon)."]}